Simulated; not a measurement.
{"film": "amorphous Si₄O₅N₂", "gas": "Cl₂", "method": "Plane-wave PAW DFT in VASP 6.6.1, at Γ, in fixed periodic cells with one neutral molecule or atom of the gas. The learned potential PET-MAD-S 1.6, with D3, proposed the sites and paths, and chose the optimiser's steps. Any structure here was then relaxed on r²SCAN+rVV10's own forces, with a cutoff of 400 eV and VASP's standard PAW datasets for most non-metals. Those settings also gave the vibrations, and leave multiple bonds such as N₂'s about 1% too long. Energies are single points at those structures, with more accurate datasets and a cutoff of 600 eV, in r²SCAN+rVV10, rev-vdW-DF2, PBE0-D3(BJ) and r²SCAN. The last lacks long-range dispersion, and any of them may prefer another site or path than the first's. Spin is assumed to be absent. Energies have no zero-point or thermal term, unless they say so.", "cells": "The film is modelled by 6 periodic cells, with no surface, which were chosen from 32 for a low energy, a wide gap and few dangling bonds. First learned NEP potentials quenched them from the melt at a median of about 4 K/ps and a chosen density, with springs against gas molecules, and the learned PET-MAD-S 1.6 annealed those. r²SCAN, in an earlier build of our DFT code, then aged each by keeping whichever of over 100 local disturbances lowered it, and r²SCAN+rVV10 relaxed it to zero stress. This case tried 5 of them, with their atoms relaxed again in VASP.", "check_against_measurements": "This case has no verdict of its own. r²SCAN+rVV10's medians, with zero-point energy, were compared with measurements by marks that were set beforehand. Plain, melt-quenched amorphous SiO₂ passes, against silica glass. For He, Ne, H₂, O₂, Ar and N₂ the barriers to diffusion are off by 0.11 eV (14%) on average, and the permeabilities, at 200 to 1,000 °C, by a factor of 5. With Kr too, the permeabilities' activation energies are off by 0.16 eV (19%). Ar's barriers are too high, and O₂'s and N₂'s too low. SiO₂ of ordinary density that was built by bond switching is too open: its permeabilities are about 30 times too high, and their activation energies just miss their mark of 25%. A looser set of four barriers to diffusion, whose real films may differ from these cells, is off by 44%, and misses its mark of 35%. He's in amorphous ZrSiO₄ is within 1%, and water's is too low by under 10% in SiO₂ and by about a quarter in porous SiCOH, but H₂'s in hydrogenated carbon is six times too high. Against membranes that probably have pores or defects, with no mark, the activation energies of He and H₂ in SiC:H are six to eight times too high, and in the most methylated SiCOH, He's is about 20% too high and CO₂'s a third of the measured one. So a deposited film may pass a gas far more easily than these cells do.", "known_errors": "These are of the barrier to permeation in r²SCAN+rVV10, with percentages of the values' mean size. A case's cells scatter by 0.42 eV (37%) on average, as a standard deviation, so a median of five is itself rough. In cells of 22 films, nearly all of light elements, eight k-points or single points in a second code (our DFT code) each moved it by under 0.01 eV (under 1%) on average. Relaxing at the final settings moved it by 0.02 eV (1%), mostly through one cell that fell by a fifth. In the learned potential, eight copies of the cell with one molecule lowered it by 0.04 eV (3%) on average, and by up to 0.12 eV, in the 20 that converged. A harder search from another seed gave the same value, to 0.03 eV, in 24 of 28 cells, a lower one in two, a higher one in one, and no path in one. ", "film_alone": {"atoms_in_a_cell": {"N": 20, "O": 50, "Si": 40}, "density_g_per_cm3": 2.5, "median_gap_at_Γ_eV": {"r²SCAN+rVV10": 4.25, "rev-vdW-DF2": 3.69, "PBE0-D3(BJ)": 6.07, "r²SCAN": 4.33}}, "definitions": "A cell's path is the lowest that was found on which the gas can go on without end, in any one direction, through the periodic film. A window is a narrow place between two voids, and a top is a maximum of the energy along a path. The barrier to permeation is the highest top's energy minus the free gas's, and is negative where the whole path lies below that. The barrier to diffusion is that top's energy minus the cell's lowest site's, for a gas that has come to equilibrium among the sites. The gas has to stay whole, with no new covalent bond, though it may bind to a metal's ion, and H₂O, NH₃, HF and H₂ to any cation. Nothing here includes pinholes, cracks, grain boundaries, pores wider than a cell or transport after a reaction, any of which can carry far more in a real film. The potential searched the windows, dropping any hop in which the gas reacts, and it alone shows that a path joins up. DFT converged those of its tops that could be the highest, and their rivals, and then relaxed to both sides of the highest. A ring is a loop of the film's bonds at that top. The gas is followed in straight lines from the top to the minima on both sides, and may cross the smallest ring well before or after the top, which counts only if that ring is still whole. A larger ring is also named if one was found around the gas at the top. A top's lowest vibration is taken for the one along the path, and is left out. The gas's vibrations are harmonic, with the film held. One whose force constant is negative or under 0.05 eV/Å² is listed as soft, and is raised to that wherever it's used. The film's strain energy is that of its atoms as they stand, with the gas taken away, minus the relaxed film's. Two of the film's atoms count as bonded up to 0.33 Å beyond their covalent radii's sum, but not a metal to a metal, Si or Ge, nor two cations that only share an edge. A bond is listed as broken or made only if their distance also changes by more than 0.5 Å.", "cells_with_a_value": 5, "doubts": ["Some of these results are doubtful; see the notes after them."], "median_barrier_to_permeation_eV": {"r²SCAN+rVV10": 2.64, "rev-vdW-DF2": 2.64, "PBE0-D3(BJ)": 2.57, "r²SCAN": 3.2}, "methods_with_dispersion_agree_on_that": {"on_the_sign": true, "spread_eV": 0.07, "as_a_percent_of_r²SCAN+rVV10's": 3}, "median_barrier_to_diffusion_eV": {"r²SCAN+rVV10": 3.15, "rev-vdW-DF2": 3.08, "PBE0-D3(BJ)": 3.05, "r²SCAN": 3.21}, "r²SCAN+rVV10's_medians_with_the_gas's_zero-point_energy_eV": {"permeation": 2.7, "diffusion": 3.18}, "rough_permeability": {"about": "By transition-state theory at each cell's highest top alone: (kT/h) × (q_top/q_gas) × exp(−E/kT) × L²/(3V) ÷ RT. E is the barrier to permeation with no zero-point energy, L the path's repeat and V the cell's volume. q_top is the partition function of the gas's vibrations there, less the lowest, and q_gas the free ideal gas's in a unit volume, both from the bottoms of their wells. Every method takes r²SCAN+rVV10's vibrations. For a dilute gas, the flux through a film is this times the difference in pressure, divided by the thickness. It leaves out other paths and tops, tunnelling, the film's own motion and any change in the film on heating. It's therefore uncertain by a power of ten at best, and by many where the barrier is high, the film is cold or the cells differ.", "median_log10_of_mol_per_m_s_Pa": {"25 °C": {"r²SCAN+rVV10": -62.2, "rev-vdW-DF2": -62.1, "PBE0-D3(BJ)": -60.9, "r²SCAN": -71.6}, "200 °C": {"r²SCAN+rVV10": -45.3, "rev-vdW-DF2": -45.3, "PBE0-D3(BJ)": -44.5, "r²SCAN": -51.3}, "400 °C": {"r²SCAN+rVV10": -36.7, "rev-vdW-DF2": -36.7, "PBE0-D3(BJ)": -36.1, "r²SCAN": -40.9}, "900 °C": {"r²SCAN+rVV10": -27.9, "rev-vdW-DF2": -27.9, "PBE0-D3(BJ)": -27.6, "r²SCAN": -30.3}}, "r²SCAN+rVV10's_in_each_cell": {"25 °C": [-59.7, -89.6, -62.2, -91.1, -49.3], "200 °C": [-43.6, -62.7, -45.3, -63.7, -37.1], "400 °C": [-35.5, -49.0, -36.7, -49.7, -30.9], "900 °C": [-27.1, -35.0, -27.9, -35.5, -24.4]}}, "by_cell": {"cell 1": {"search": "The potential tried 71 windows and relaxed 25 hops among 20 sites, in 18,942 force calls. The path repeats after 19.6 Å. DFT was run at 2 of its 12 tops, and at 0 of rival paths.", "highest_top": {"energy_above_the_free_gas_eV": {"r²SCAN+rVV10": 2.51, "rev-vdW-DF2": 2.46, "PBE0-D3(BJ)": 2.56, "r²SCAN": 3.06}, "r²SCAN+rVV10": {"it_is": "a converged saddle", "zero-point_energy_above_the_free_gas's_eV": 0.05, "gas's_wavenumbers_per_cm": [170, 230, 240, 280, 500], "gas's_bonds_Å": [2.003], "nearest_contacts_Å": "Cl···O 2.65, Cl···O 2.69, Cl···O 2.70, Cl···O 2.72, Cl···O 2.86, Cl···O 2.87", "gas's_Bader_charge": -0.01, "from_its_centre_to_the_untouched_film's_nearest_atom_Å": 1.95, "film's_largest_move_Å": "O 0.60", "film's_strain_energy_eV": 1.17, "film's_bonds_changed": "none", "gas's_atoms_from_its_centre_Å": "Cl -0.01 -0.92 -0.40; Cl 0.01 0.92 0.40", "film's_atoms_within_4_Å_of_that_centre": "O 1.68 -0.63 1.76; O 0.87 0.98 -2.16; O -1.09 -0.66 2.31; O -2.78 -0.36 0.07; Si 0.40 -1.34 2.45; O 2.80 -0.37 -0.61; Si -0.68 1.38 -2.45; O -1.43 2.34 -1.37; Si 2.43 0.85 -1.67; Si -2.46 -1.09 1.50; N -1.78 0.04 -2.62; Si 3.08 -0.44 1.00; O 0.35 -2.83 1.83; Si -3.12 -0.10 -1.52; N -2.27 -2.77 1.23; N 2.96 2.29 -0.89; O 1.19 1.36 3.52; Si -0.81 -3.72 1.14"}}, "barrier_to_diffusion_eV": {"r²SCAN+rVV10": 3.02, "rev-vdW-DF2": 2.88, "PBE0-D3(BJ)": 3.04, "r²SCAN": 3.11}, "the_step_across_that_top_in_r²SCAN+rVV10": {"gas's_move_Å": 8.6, "film's_largest_move_Å": 0.2, "smallest_ring_found_that_the_gas_passes_through": "Si₆NO₅", "top_above_the_minima_on_its_two_sides,_at_the_relaxations'_settings_eV": [2.11, 3.02]}}, "cell 2": {"search": "The potential tried 72 windows and relaxed 21 hops among 31 sites, in 17,409 force calls. The path repeats after 10.8 Å. DFT was run at 1 of its 4 tops, and at 0 of rival paths.", "highest_top": {"energy_above_the_free_gas_eV": {"r²SCAN+rVV10": 4.25, "rev-vdW-DF2": 4.15, "PBE0-D3(BJ)": 4.18, "r²SCAN": 4.82}, "r²SCAN+rVV10": {"it_is": "a converged saddle", "zero-point_energy_above_the_free_gas's_eV": 0.06, "gas's_wavenumbers_per_cm": [120, 210, 290, 300, 550], "gas's_bonds_Å": [1.952], "nearest_contacts_Å": "Cl···O 2.57, Cl···O 2.61, Cl···O 2.61, Cl···O 2.63, Cl···Si 2.63, Cl···O 2.64", "gas's_Bader_charge": -0.03, "from_its_centre_to_the_untouched_film's_nearest_atom_Å": 2.13, "film's_largest_move_Å": "O 0.81", "film's_strain_energy_eV": 2.09, "film's_bonds_changed": "none", "gas's_atoms_from_its_centre_Å": "Cl -0.19 -0.67 0.69; Cl 0.19 0.67 -0.69", "film's_atoms_within_4_Å_of_that_centre": "O -2.37 0.77 0.39; N 0.68 -1.47 -2.17; Si 1.46 -2.24 -0.81; O 2.23 -1.64 0.56; O 2.75 0.64 -0.18; Si -1.83 2.25 -0.10; O -0.45 2.84 0.54; Si 2.84 -0.26 1.20; Si -3.03 -0.65 0.93; O -1.67 2.23 -1.74; N -2.14 -0.63 -2.43; O 0.41 -3.36 -0.31; O -0.14 -0.19 3.40; Si -0.97 -1.87 -2.72; Si -1.65 1.04 -2.85; O -2.65 -2.27 0.66; N 2.40 0.64 2.64; O -2.73 -0.58 2.51; Si 0.94 1.04 3.50; N -0.11 0.97 -3.65; Si 0.77 -0.56 -3.70; O 0.22 2.40 3.00"}}, "barrier_to_diffusion_eV": {"r²SCAN+rVV10": 4.21, "rev-vdW-DF2": 3.94, "PBE0-D3(BJ)": 4.13, "r²SCAN": 4.26}, "the_step_across_that_top_in_r²SCAN+rVV10": {"gas's_move_Å": 7.3, "film's_largest_move_Å": 0.5, "smallest_ring_found_that_the_gas_passes_through": "Si₇N₃O₄", "top_above_the_minima_on_its_two_sides,_at_the_relaxations'_settings_eV": [4.17, 2.66]}}, "cell 3": {"search": "The potential tried 71 windows and relaxed 22 hops among 26 sites, in 16,434 force calls. The path repeats after 15.9 Å. DFT was run at 3 of its 6 tops, and at 0 of rival paths.", "highest_top": {"energy_above_the_free_gas_eV": {"r²SCAN+rVV10": 2.64, "rev-vdW-DF2": 2.64, "PBE0-D3(BJ)": 2.57, "r²SCAN": 3.2}, "r²SCAN+rVV10": {"it_is": "a converged saddle", "zero-point_energy_above_the_free_gas's_eV": 0.06, "gas's_wavenumbers_per_cm": [200, 230, 250, 250, 540], "gas's_bonds_Å": [1.962], "nearest_contacts_Å": "Cl···Si 2.66, Cl···N 2.66, Cl···O 2.69, Cl···O 2.74, Cl···O 2.76, Cl···N 2.81", "gas's_Bader_charge": -0.06, "from_its_centre_to_the_untouched_film's_nearest_atom_Å": 1.85, "film's_largest_move_Å": "O 0.76", "film's_strain_energy_eV": 1.02, "film's_bonds_changed": "none", "gas's_atoms_from_its_centre_Å": "Cl 0.35 -0.79 0.46; Cl -0.35 0.79 -0.46", "film's_atoms_within_4_Å_of_that_centre": "O 2.23 0.25 -1.25; N -2.42 -1.17 -0.23; Si 1.61 -1.12 -1.86; N -0.06 -1.59 -2.20; O -1.59 -0.47 2.39; N 0.34 1.42 2.59; Si -1.53 -2.15 -1.42; O 1.99 2.20 0.62; Si -2.37 -1.49 1.47; N 2.54 -0.57 1.96; Si 2.75 1.64 -0.69; Si 0.83 2.73 1.64; O -2.85 1.68 -0.06; Si -3.28 0.24 -0.73; Si -1.21 0.93 3.05; O 2.38 -2.26 -1.01; Si 1.54 0.34 3.12; N -0.57 3.36 0.82; Si -2.22 2.75 1.02; O -1.68 -2.92 1.77; O -2.24 2.03 2.46; N -3.06 0.23 -2.44; O -1.46 -3.60 -0.70"}}, "barrier_to_diffusion_eV": {"r²SCAN+rVV10": 3.15, "rev-vdW-DF2": 3.08, "PBE0-D3(BJ)": 3.05, "r²SCAN": 3.21}, "the_step_across_that_top_in_r²SCAN+rVV10": {"gas's_move_Å": 1.8, "film's_largest_move_Å": 0.5, "smallest_ring_found_that_the_gas_passes_through": "Si₆N₃O₃", "top_above_the_minima_on_its_two_sides,_at_the_relaxations'_settings_eV": [0.87, 0.05]}}, "cell 4": {"search": "The potential tried 72 windows and relaxed 53 hops among 32 sites, in 35,971 force calls. The path repeats after 11.6 Å. DFT was run at 1 of its 11 tops, and at 1 of rival paths.", "highest_top": {"energy_above_the_free_gas_eV": {"r²SCAN+rVV10": 4.33, "rev-vdW-DF2": 4.44, "PBE0-D3(BJ)": 4.16, "r²SCAN": 4.86}, "r²SCAN+rVV10": {"it_is": "a converged saddle", "zero-point_energy_above_the_free_gas's_eV": 0.06, "gas's_wavenumbers_per_cm": [180, 270, 280, 290, 530], "gas's_bonds_Å": [1.971], "nearest_contacts_Å": "Cl···O 2.50, Cl···O 2.51, Cl···O 2.52, Cl···O 2.53, Cl···Si 2.54, Cl···Si 2.59", "gas's_Bader_charge": 0.0, "from_its_centre_to_the_untouched_film's_nearest_atom_Å": 1.91, "film's_largest_move_Å": "O 0.69", "film's_strain_energy_eV": 2.11, "film's_bonds_changed": "none", "gas's_atoms_from_its_centre_Å": "Cl 0.98 0.00 -0.05; Cl -0.98 0.00 0.05", "film's_atoms_within_4_Å_of_that_centre": "O 0.29 2.02 1.27; Si -0.82 2.54 0.18; N -0.23 2.30 -1.54; Si 0.09 0.99 -2.63; O 1.34 -2.32 0.88; O -1.33 -2.51 0.14; O 1.35 -0.08 -2.52; N 0.34 -0.42 2.90; Si 1.71 -1.27 2.09; Si 0.19 1.33 2.77; O -1.31 0.17 -2.80; Si 0.14 -3.23 0.29; O -2.30 2.23 0.89; O 3.06 -0.39 1.83; O -2.94 -1.81 -1.84"}}, "barrier_to_diffusion_eV": {"r²SCAN+rVV10": 4.5, "rev-vdW-DF2": 4.45, "PBE0-D3(BJ)": 4.28, "r²SCAN": 4.51}, "the_step_across_that_top_in_r²SCAN+rVV10": {"gas's_move_Å": 5.3, "film's_largest_move_Å": 0.7, "smallest_ring_found_that_the_gas_passes_through": "Si₈N₄O₄", "top_above_the_minima_on_its_two_sides,_at_the_relaxations'_settings_eV": [1.96, 3.99]}}, "cell 5": {"search": "The potential tried 72 windows and relaxed 28 hops among 23 sites, in 21,514 force calls. The path repeats after 11.4 Å. DFT was run at 2 of its 10 tops, and at 0 of rival paths.", "highest_top": {"energy_above_the_free_gas_eV": {"r²SCAN+rVV10": 1.9, "rev-vdW-DF2": 1.95, "PBE0-D3(BJ)": 1.88, "r²SCAN": 2.43}, "r²SCAN+rVV10": {"it_is": "a converged saddle", "zero-point_energy_above_the_free_gas's_eV": 0.04, "gas's_wavenumbers_per_cm": [100, 180, 200, 240, 550], "gas's_bonds_Å": [1.966], "nearest_contacts_Å": "Cl···O 2.64, Cl···O 2.68, Cl···O 2.70, Cl···N 2.71, Cl···Si 2.77, Cl···O 2.79", "gas's_Bader_charge": -0.01, "from_its_centre_to_the_untouched_film's_nearest_atom_Å": 1.82, "film's_largest_move_Å": "O 0.76", "film's_strain_energy_eV": 1.21, "film's_bonds_changed": "none", "gas's_atoms_from_its_centre_Å": "Cl 0.25 0.67 -0.68; Cl -0.25 -0.67 0.68", "film's_atoms_within_4_Å_of_that_centre": "O -1.91 -1.08 -1.34; O 2.15 -1.79 0.15; O 1.44 1.96 1.52; O 0.67 -2.10 -1.95; Si -1.93 0.25 -2.34; Si -0.92 -2.02 -2.26; N -0.15 0.34 3.19; Si 0.27 1.93 2.69; Si 2.18 -2.12 -1.44; O -2.79 1.81 0.60; O -1.22 1.72 -2.65; Si 3.05 -1.10 1.28; O 0.34 -2.29 2.88; O -1.19 2.58 2.38; N 3.70 0.43 0.72; N -1.12 -0.85 -3.54; Si 0.92 -0.93 3.59; N 2.45 -0.70 2.89; Si 3.07 1.88 1.45; O -3.38 0.86 -1.84; O 3.07 -1.05 -2.29"}}, "barrier_to_diffusion_eV": {"r²SCAN+rVV10": 1.88, "rev-vdW-DF2": 1.82, "PBE0-D3(BJ)": 1.82, "r²SCAN": 1.88}, "the_step_across_that_top_in_r²SCAN+rVV10": {"gas's_move_Å": 4.3, "film's_largest_move_Å": 1.0, "smallest_ring_found_that_the_gas_passes_through": "Si₈N₂O₆", "top_above_the_minima_on_its_two_sides,_at_the_relaxations'_settings_eV": [1.87, 0.29]}}}, "notes_on_the_results": {"doubts": ["The gas broke up or bonded to the film in 79 of the learned potential's 994 relaxations to a site. Those runs are left out. Many starts force it into tight places, so that share isn't a likelihood. Such a reaction could hold it more tightly, or carry it through in another form. A path also has to go round any hop in which it reacts, which can make the barrier far higher."]}, "run_times": ["r²SCAN+rVV10 relaxation and vibrations of the free gas, in VASP (2 atoms): 328 s on 16 vCPUs (AMD EPYC).", "single points in r²SCAN+rVV10, then rev-vdW-DF2, then r²SCAN, then PBE0-D3(BJ), in VASP, 16 runs (2 to 112 atoms): 321 to 1,802 s each on 16 vCPUs (AMD EPYC, Intel Xeon).", "r²SCAN+rVV10 relaxation of the film alone, in VASP, 10 runs (110 atoms): 214 to 570 s each on 16 vCPUs (AMD EPYC, Intel Xeon).", "the search for sites and paths with the learned potential PET-MAD-S 1.6, 5 runs (112 atoms): 2,937 to 9,056 s each on 16 vCPUs (AMD EPYC).", "r²SCAN+rVV10 relaxation of the gas at a site, in VASP, 14 runs (112 atoms): 138 to 422 s each on 16 vCPUs (AMD EPYC, Intel Xeon).", "r²SCAN+rVV10 search for the saddle at a top, in VASP, 10 runs (112 atoms): 391 to 1,168 s each on 16 vCPUs (AMD EPYC, Intel Xeon).", "r²SCAN+rVV10 relaxations from both sides of the highest top, in VASP, 5 runs (112 atoms): 960 to 3,088 s each on 16 vCPUs (AMD EPYC, Intel Xeon).", "single points in r²SCAN+rVV10, in VASP, 10 runs (110 atoms): 214 to 411 s each on 16 vCPUs (AMD EPYC, Intel Xeon).", "r²SCAN+rVV10 vibrations of the gas in the held film, in VASP, 10 runs (112 atoms): 673 to 1,111 s each on 16 vCPUs (AMD EPYC, Intel Xeon)."]}